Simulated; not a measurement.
{"formula": "Ca2MgZn", "space_group": "P4/mmm", "property": "orbital make-up of the electronic states", "method": {"name": "r²SCAN, with Löwdin's projections of the states", "program": "our DFT code", "known_error": "In our tests on 61 crystals, our DFT code and VASP agreed within 0.05 eV on a centre and 1 point on a share nine times in ten, but another choice of orbitals often changes a share by 10 to 60% of itself, and typically moves a centre by 0.1 eV, or by 0.3 for an early metal's d and 0.7 for a metal's p."}, "notes": ["Our DFT code projects the states on free atoms' orbitals, made orthogonal by Löwdin's method, and our own script averages over energy, so counts and shares are approximate.", "A shell's centre is the mean energy of the middle 80% of its filled states, over all its element's atoms, and its marks are the means around their 10% and 90% points. Its count includes its share of the bonds, so a formally empty shell has one too.", "In our tests against measurement (in arXiv:1505.05245 and arXiv:2007.11150), r²SCAN put the d states of Zn and Cd 1.6 to 3.2 eV too high.", "Energies are from the Fermi level, and states are counted down to −17 eV. A shell may have gaps between its marks, so its centre is a mean and needn't be a level. Weight in a distant band can pull a mark far out, and the centre too.", "Densities of states are of both spins, and are converged to about 5%, except beside narrow peaks and in dips. Those at the Fermi level are averaged over about 0.1 eV, so beside a steep edge they take in its tail.", "The empty d shell of Ca is projected on for the shares, and not for the counts.", "The d shell of Ca is wide enough to take in part of the neighbours' states, so its weight at the Fermi level can be too high."], "caution": "Some of these results are doubtful; see the notes after them.", "values": {"filled_shells": {"Zn 3d": {"electrons_per_atom": 10.0, "centre_eV": -7.13, "lower_mark_eV": -7.2, "upper_mark_eV": -7.1}}, "states_at_the_fermi_level_per_eV_per_atom": 0.66, "mean_states_per_eV_per_atom_in_ranges_from_the_fermi_level": {"−1.5 to 0 eV": 0.59, "−0.3 to 0 eV": 0.72, "0 to 0.3 eV": 0.67, "0 to 1.5 eV": 0.56}, "shares_at_the_fermi_level_percent": {"Ca 3d": 52, "the rest": 48}, "states_at_the_fermi_level_per_eV_per_atom_of_its_element": {"Ca 3d": 0.69, "Zn 3d": 0.006}}, "structure": {"cell": {"a": 3.706, "c": 8.068}, "sites": [["Ca", "2g", 0, 0, 0.2803], ["Mg", "1c", 0.5, 0.5, 0], ["Zn", "1d", 0.5, 0.5, 0.5]], "relaxed_in": "r²SCAN", "starting_structure": "a calculated one from the Alexandria database"}, "ground_state": {"method": "r²SCAN", "program": "our DFT code", "energy_above_hull_meV_per_atom": 21, "magnetic_order": "none"}, "notes_on_the_results": {"notes": ["Within 1.5 eV of the Fermi level the density of states, per eV and atom and averaged over about 0.1 eV, is highest (0.81) at −0.40 eV. Within 1.5 eV of the Fermi level it is lowest (0.35) at the lower end of that range.", "The rest of the states lies in shells that aren't named, such as most elements' outer s, or in no orbital, as between the atoms. At the Fermi level it is so large that the named shells are a poor description. Most metals' empty p shells aren't projected on, so their neighbours' counts and shares take in part of that weight.", "The remaining notes are on the crystal's structure and ground state.", "Another structure of this formula, one from Alexandria in space group Cmcm, lies 9 meV per atom below the crystal."]}, "run_times": {"this_property": ["Our DFT code, r²SCAN single point with density of states, 2 runs (4 atoms, 500 k-points, 2,592-point k-mesh for the density of states): 22 to 24 s each on 4 vCPUs (Intel Xeon).", "Of these, the runs added for the analysis of the shells (methods run: r²SCAN) used 88 vCPU-seconds.", "Of these, the runs added for the analysis of the Fermi level (methods run: r²SCAN) used 96 vCPU-seconds.", "A calculation may also rest on runs that weren't added for it."]}}